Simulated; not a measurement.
{"formula": "MgMn2O4", "space_group": "Cc", "property": "magnetic ground state among collinear orders", "method": {"name": "r²SCAN+U (U = 1.7 eV on Mn)", "program": "dft", "known_error": "On oxides and halides with a U in our tests, it told rightly whether a magnet has a net moment or is an antiferromagnet in 158 of 184, missed measured ordered moments by 0.3 μB on average, and gave an order to 10 of 11 that really have none. Its competing phases and elements may have used any of our builds. Put on one zero, their energies agreed within 0.13 meV per atom in nine of ten, but about one magnetic run in fifty ended in another state."}, "notes": ["The moments are spins alone, and a site's is that within a sphere whose radius is about 0.4 of its atom's shortest bond.", "A label such as Mn1 counts that element's sites, in the structure's order.", "In our tests on oxides, the gap in r²SCAN with a U missed measured ones by 0.5 eV on average, and was about as often too wide as too narrow."], "caution": "Some of these results are doubtful; see the notes after them.", "structure": {"cell": {"a": 10.319, "b": 5.973, "c": 10.408, "beta": 110.48}, "sites": [["Mg", "4a", 0, 0.2437, 0], ["Mg", "4a", 0.0737, 0.2493, 0.6878], ["Mn", "4a", 0.1493, 0.2563, 0.3767], ["Mn", "4a", 0.3249, 0.0013, 0.1879], ["Mn", "4a", 0.3253, 0.2427, 0.9384], ["Mn", "4a", 0.3253, 0.4995, 0.6881], ["O", "4a", 0.2027, 0.2169, 0.0731], ["O", "4a", 0.2153, 0.2472, 0.5858], ["O", "4a", 0.2167, 0.0208, 0.8057], ["O", "4a", 0.2195, 0.4669, 0.8098], ["O", "4a", 0.4306, 0.472, 0.0651], ["O", "4a", 0.4335, 0.018, 0.0691], ["O", "4a", 0.4348, 0.2488, 0.2933], ["O", "4a", 0.4442, 0.2153, 0.8022]], "relaxed_in": "r²SCAN+U (U = 1.7 eV on Mn)", "starting_structure": "a calculated one from the Alexandria database"}, "values": {"magnetic_order": "antiferromagnetic", "kind_of_order_is_decided_in_this_method": true, "net_moment_μB_per_formula_unit": 0.0, "site_moments_μB": {"Mn1": [3.94, -3.94], "Mn2": [2.71, -2.71], "Mn3": [3.39, -3.39], "Mn4": [3.41, -3.41], "O1": [0.12, -0.12], "O8": [0.09, -0.09]}, "list_of_orders": [{"order": "the ground state's order (spins opposed in none of the Mn2–Mn3 pairs at 2.97 Å, none of the Mn1–Mn4 pairs at 3.43 Å and all of the Mn1–Mn2 pairs at 3.57 Å)", "energy_meV_per_magnetic_atom": -7.1}, {"order": "spins opposed in none of the Mn2–Mn3 pairs at 2.97 Å, all of the Mn1–Mn4 pairs at 3.43 Å and all of the Mn1–Mn2 pairs at 3.57 Å", "energy_meV_per_magnetic_atom": -1.4}, {"order": "spins opposed in none of the Mn2–Mn3 pairs at 2.97 Å, half of the Mn1–Mn4 pairs at 3.43 Å and half of the Mn1–Mn2 pairs at 3.57 Å", "energy_meV_per_magnetic_atom": -0.7}, {"order": "parallel spins", "energy_meV_per_magnetic_atom": 0}, {"order": "spins opposed in all of the Mn2–Mn3 pairs at 2.97 Å, half of the Mn1–Mn4 pairs at 3.43 Å and all of the Mn1–Mn2 pairs at 3.57 Å", "energy_meV_per_magnetic_atom": 6.1}]}, "measured": ["Measured on MgMn2O4 (phase not stated): saturation moment per atom 0.029 μB (4.2 K, approximate)."], "ground_state": {"method": "r²SCAN+U", "program": "dft", "energy_above_hull_meV_per_atom": 18}, "notes_on_the_results": {"notes": ["By their coarse meshes of k-points, the list's energies can be several meV off.", "The crystal lies 18 meV per atom above another structure of this formula, a measured one (COD 1528844) in space group I4_1/amd.", "Spins are parallel out to 3.46 Å, and opposed in all of the Mn1–Mn2 pairs at 3.55 Å and in all of the Mn1–Mn4 pairs at 3.57 Å. The spins form (100) layers 1.7 to 3.1 Å apart, two up and two down.", "This is the lowest state found from 72 collinear starts. The list's distances and energies, per Mn, are from rougher runs with fewer k-points, on the structure relaxed from parallel spins. With the two compared states relaxed and with the full k-points, this state lies 8.0 meV per Mn below parallel spins. The list leaves out further states, from +5.4 up.", "The electrons with a U may settle in several states, and this is the lowest that a search found in this cell."]}}